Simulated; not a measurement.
{"formula": "K3Ag2CoF9", "space_group": "P-1", "property": "band gap", "method": {"name": "HSE06, without phonons or spin–orbit coupling", "program": "dft", "known_error": "In our tests on 44 magnetic insulators of 3d metals, HSE06 missed the measured gap, mostly an edge of absorption, by 0.7 eV on average, and was usually too wide."}, "notes": ["Whether the gap is direct is judged in the zone of the magnetic cell, which is twice as large as the crystal's primitive cell and folds its bands.", "HSE06 can hold up moments and open a false gap in a compound that is really a metal, as many with one d electron or a mixed valence are.", "The remaining notes are on the crystal's structure and ground state.", "r²SCAN+U can choose the wrong magnetic order, or give one to a crystal that really has none.", "With a U, an order of the d orbitals can distort a crystal far more than it really does."], "caution": "The crystal's structure or ground state is in some doubt; see the notes after the results.", "structure": {"cell": {"a": 5.911, "b": 5.946, "c": 7.412, "alpha": 88.83, "beta": 88.47, "gamma": 61.67}, "sites": [["K", "1a", 0, 0, 0], ["K", "2i", 0.3281, 0.328, 0.7027], ["Ag", "2i", 0.3421, 0.3291, 0.1878], ["Co", "1b", 0, 0, 0.5], ["F", "1c", 0, 0.5, 0], ["F", "1d", 0.5, 0, 0], ["F", "1e", 0.5, 0.5, 0], ["F", "2i", 0.17, 0.7023, 0.3441], ["F", "2i", 0.2238, 0.1317, 0.3993], ["F", "2i", 0.2397, 0.8235, 0.6813]], "relaxed_in": "r²SCAN+U (U = 2.3 eV on Co)", "starting_structure": "a calculated one from the Alexandria database"}, "values": {"band_gap_eV": 0.65, "gap_type": "direct", "least_direct_gap_eV": 0.65, "sizes_of_the_largest_moments_within_atomic_spheres_μB": {"Co": 3.17, "Ag": 0.3, "F": 0.18}}, "ground_state": {"method": "r²SCAN+U", "program": "dft", "energy_above_hull_meV_per_atom": 14, "band_gap_eV": 0.0, "magnetic_order": "antiferromagnetic"}, "notes_on_the_results": {"notes": ["The structure was relaxed as a metal's, since r²SCAN+U leaves it no gap.", "The remaining notes are on the crystal's structure and ground state.", "The crystal's relaxation began in space group P-3m1 with 15 atoms in the primitive cell, and didn't keep that symmetry.", "Against the structure on which the magnetic orders were first compared, the lowest one's relaxation strains the crystal by up to 1.2% and shifts atoms by up to 0.28 Å.", "The crystal comes out as a metal with its U, which suits insulators: a U favours moments, and an order of charges or orbitals that would open a gap can be missed."]}, "run_times": {"this_property": ["HSE06 single point with band energies, 3 runs (30 atoms, 45 k-points, spin-polarised): from 2.4 min (bands at 7 k-points) to 3.0 min (bands at 10 k-points) on 32 vCPUs (Intel Xeon), summing to 7.9 min.", "PBEsol+U single point, 2 runs (30 atoms, 8 k-points, spin-polarised): 14 to 40 s each on 4 vCPUs.", "PBEsol+U search for the lowest filling of the orbitals (30 atoms, 8 k-points, spin-polarised, light settings): 3.4 min on 4 vCPUs (Intel Xeon).", "Together these used 4.5 vCPU-hours."]}}